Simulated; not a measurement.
{"formula": "La2PdSn4", "space_group": "Amm2", "property": "plasma frequency and Fermi velocity", "method": {"name": "r²SCAN", "program": "The DFT code and BoltzTraP2 26.3.1", "known_error": "In our tests on 28 metals, its plasma frequencies missed the measured ones by 13% in the median and were mostly too high, most of all in the magnets Fe and FeSn, at 1.7 and 2.6 times the measured."}, "notes": ["BoltzTraP2 interpolated the bands from 204 irreducible k-points. The sums over the Fermi surface are at 300 K, without spin–orbit coupling. The plasma frequency is Drude's, unscreened. All electrons are taken to have one mean free path λ, which isn't calculated. Correlations that make electrons heavier are left out."], "values": {"plasma_frequency_eV": 3.6, "rms_fermi_velocity_1e5_m_per_s": 5.96, "resistivity_times_mean_free_path_1e-16_ohm_m2": 24.0, "lowest_plasma_frequency_eV": 2.45, "highest_plasma_frequency_eV": 4.15, "resistivity_times_mean_free_path_along_best_axis_1e-16_ohm_m2": 19.4, "resistivity_times_mean_free_path_along_worst_axis_1e-16_ohm_m2": 42.9}, "structure": {"cell": {"a": 4.543, "b": 4.562, "c": 18.534}, "sites": [["La", "2a", 0, 0, 0], ["La", "2b", 0.5, 0, 0.2133], ["Pd", "2a", 0, 0, 0.7908], ["Sn", "2a", 0, 0, 0.3678], ["Sn", "2a", 0, 0, 0.6498], ["Sn", "2b", 0.5, 0, 0.5529], ["Sn", "2b", 0.5, 0, 0.8668]], "relaxed_in": "r²SCAN", "starting_structure": "a calculated one, made by putting other elements into a structure from the Materials Project or the Crystallography Open Database and relaxing it with the learned potential PET-OMat"}, "ground_state": {"method": "r²SCAN", "program": "dft", "energy_above_hull_meV_per_atom": 7, "magnetic_order": "none"}, "notes_on_the_results": {"notes": ["The plasma frequency is 4.15 eV along a, 3.95 along b and 2.45 along c, with a root mean square of 3.60. On their own k-mesh, these sums have 0.38 states per eV and atom at the Fermi level.", "The resistivity times λ is 19.4 × 10⁻¹⁶ Ω m² along a, 20.0 along b and 42.9 along c, with a harmonic mean of 24.0.", "The remaining notes are on the crystal's structure and ground state.", "The crystal lies 7 meV per atom above another structure of this formula, one built by analogy in space group Pnma."]}, "run_times": {"this_property": ["r²SCAN single point with band energies (7 atoms, 280 k-points, bands at 79 k-points): 35 s on 4 vCPUs (AMD EPYC).", "r²SCAN single point with band energies, 2 runs (7 atoms, 280 k-points): 16 s (bands at 204 k-points) and 30 s (bands at 320 k-points) on 16 vCPUs (AMD EPYC).", "BoltzTraP2, band interpolation and Boltzmann transport, 2 runs (7 atoms, 4 bands): 4 s (79 irreducible k-points) and 4 s (204 irreducible k-points) on 4 vCPUs (AMD EPYC).", "Together these used 15 vCPU-minutes."]}}